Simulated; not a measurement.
{"formula": "NaCoNp2S4", "space_group": "Cmcm", "property": "Bader charges", "method": {"name": "r²SCAN, with Bader's analysis of the density", "program": "our DFT code", "known_error": "In our tests on over 100 crystals, our DFT code's and VASP's mean charges of an element differed by 0.01 e in the median, and by about 0.3 e at most, in perchlorates, where our DFT code's match a calculation with all the electrons."}, "notes": ["Sites are numbered by element in the order of the structure's list, and are given only where an element's atoms differ by 0.05 e or more.", "A Bader charge is not an oxidation state: in a salt it's usually smaller, and in an alloy it also counts how the atoms share the space.", "Our own script averages the atoms' charges, and gives any maximum of the density on a bond between two like atoms of a non-metal or metalloid to those atoms.", "The values leave out spin–orbit coupling.", "The remaining notes are on the crystal's structure and ground state.", "A partly filled 5f shell has several states in r²SCAN, and a calculation can end in one that is up to 0.1 eV per atom above the lowest, with another gap and another ranking of the magnetic orders.", "The ground state's moments on neptunium are the spins alone, without the orbital moments that spin–orbit coupling brings. The real moments on neptunium, and their order, may be quite different, or they may vanish.", "r²SCAN puts the filled 5f levels of neptunium too high and the empty ones too low, so the real gap may be much wider than r²SCAN's. Spin–orbit coupling, which is left out, splits the 5f bands of neptunium, and may change the band gap markedly.", "r²SCAN can choose the wrong magnetic order, or give one to a crystal that really has none.", "r²SCAN puts the magnetic metals Cr, Fe and Co too low in energy beside many of their compounds, so this crystal's energy above the hull may be too high."], "values": {"mean_charges_e": {"Na": 0.9, "Co": 0.57, "Np": 1.81, "S": -1.27}, "charges_of_unlike_sites_e": {"S1": -1.32, "S2": -1.25, "S3": -1.26}, "mean_basin_volumes_Å3": {"Na": 10.8, "Co": 13.7, "Np": 20.6, "S": 29.8}}, "structure": {"cell": {"a": 3.966, "b": 13.394, "c": 13.922}, "sites": [["Na", "4c", 0, 0.0963, 0.25], ["Co", "4c", 0, 0.8273, 0.25], ["Np", "8f", 0, 0.365, 0.0639], ["S", "4a", 0, 0, 0], ["S", "4c", 0, 0.4339, 0.25], ["S", "8f", 0, 0.27, 0.6177]], "relaxed_in": "r²SCAN", "starting_structure": "a calculated one from the Alexandria database"}, "ground_state": {"method": "r²SCAN", "program": "our DFT code", "energy_above_hull_meV_per_atom": 85, "magnetic_order": "antiferromagnetic"}, "run_times": {"this_property": ["Our DFT code, r²SCAN single point with Bader charges (32 atoms, 126 k-points, spin-polarised): 29 min on 16 vCPUs (Intel Xeon)."]}}